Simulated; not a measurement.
{"formula": "Ba3ErRu2O9", "space_group": "P6_3/mmc", "property": "effective masses", "method": {"name": "r²SCAN without spin–orbit coupling or phonons, as the bare bands' conductivity masses, averaged over each edge's carriers at 300 K", "program": "Our DFT code and BoltzTraP2 26.3.1", "known_error": "We have no test on magnets or on bands as narrow as its electrons' and holes', whose masses depend strongly on the functional, and whose real carriers often hop as small polarons."}, "notes": ["A carrier's mass is the harmonic mean over directions.", "The distance to the next band is the least at one k-point, among the states within 0.1 eV of the edge.", "Real 4f levels, which are left out, can lie within the gap, and then take the place of a band edge.", "The moments are held in their order, which a real crystal may have lost at 300 K. Another order, even of nearly the same energy, can halve or double a heavy mass.", "Values are capped at 50 mₑ. A heavier mass is only rough, and the interpolation's noise can make it far too light.", "The remaining notes are on the crystal's structure and ground state.", "Er is calculated as trivalent, with its 4f electrons held in the core, so their moment and levels are left out. Its PAW file is pslibrary's, regenerated with an added f projector that was set by agreement with VASP.", "r²SCAN can choose the wrong magnetic order, or give one to a crystal that really has none."], "caution": "Some of these results are doubtful; see the notes after them.", "values": {"electron_mass_mₑ": 9.5, "electron_masses_by_direction_mₑ": {"in the ab plane": 6.6, "along c": "over 50"}, "electron_density_of_states_mass_mₑ": 15, "effective_density_of_conduction_states_at_300_K_per_cm3": 1.4e+21, "conduction_bottom_at": "A", "distance_to_the_next_conduction_band_of_its_spin_eV": 0.0, "hole_mass_mₑ": 4.4, "hole_masses_by_direction_mₑ": {"in the ab plane": 2.9, "along c": "over 50"}, "hole_density_of_states_mass_mₑ": 5.9, "effective_density_of_valence_states_at_300_K_per_cm3": 3.6e+20, "valence_top_at": "K", "distance_to_the_next_valence_band_of_its_spin_eV": 0.08}, "structure": {"cell": {"a": 5.895, "c": 14.387}, "sites": [["Ba", "2b", 0, 0, 0.25], ["Ba", "4f", "1/3", "2/3", 0.0967], ["Er", "2a", 0, 0, 0], ["Ru", "4f", "1/3", "2/3", 0.6612], ["O", "6h", 0.5111, 0.0222, 0.25], ["O", "12k", 0.175, 0.35, 0.5877]], "relaxed_in": "r²SCAN", "starting_structure": "a measured one from the Crystallography Open Database"}, "ground_state": {"method": "r²SCAN", "program": "our DFT code", "energy_above_hull_meV_per_atom": 0, "magnetic_order_without_4f_moments": "antiferromagnetic"}, "notes_on_the_results": {"notes": ["Electrons, whose edge lies at A: 6.57 mₑ in the ab plane and 95 along c, with a harmonic mean of 9.53. Their density-of-states mass, with all bands and valleys, is 14.5 mₑ. Two bands of one spin meet at the edge.", "Holes, whose edge lies at K: 2.94 mₑ in the ab plane and over 130 along c, with a harmonic mean of 4.36. Their density-of-states mass, with all bands and valleys, is 5.93 mₑ. At the edge's own wavevector, the next band of its spin lies 0.21 eV lower. Among the states within 0.1 eV of the edge, that vertical distance falls to about 0.08 eV.", "The gap of these bands, 0.67 eV, is well under HSE06's, 1.59, so their edges may be other states than the real ones, or have other shapes.", "The remaining notes are on the crystal's structure and ground state.", "Without a U, the gap in r²SCAN of a compound with moments on an open d shell can be several times too narrow.", "The ground state leaves out spin–orbit coupling, which is strong on Ru, and can change or remove the moments, and with them the order and any gap."]}, "run_times": {"this_property": ["Our DFT code, r²SCAN single point with band energies, 4 runs (30 atoms, 147 k-points, spin-polarised): from 43 s (bands at 16 k-points) to 5.4 min (bands at 320 k-points) on 16 vCPUs (AMD EPYC), summing to 12 min.", "BoltzTraP2, band interpolation and Boltzmann transport (30 atoms, 12 bands, 90 irreducible k-points): 4 s on 4 vCPUs (AMD EPYC).", "Together these used 3.3 vCPU-hours."]}}